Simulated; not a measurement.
{"material": "amorphous Zn₄₆Sn₂₃In₁₇W₁₄ oxide", "nominal_atomic_percent": {"In": 6.55, "O": 61.46, "Sn": 8.86, "W": 5.39, "Zn": 17.73}, "how_its_cells_were_made": "The learned potential PET-MAD-S 1.6 cooled 6 melts of about 99 atoms (starting temperature 3100 to 3600 K) at 69 to 79 K/ps, with its pressure corrected to DFT's, to 45% of their starting temperature, and then to 300 K in a few ps. VASP, in r²SCAN+rVV10 without spin, then relaxed each glass's atoms and volume at 0 K. Springs kept the hot anions from pairing. So fast a quench leaves more disorder than a real glass has, and the composition may really crystallise or unmix.", "cell": "Number 1 of 6. One cell's values scatter about the glass's.", "atoms_in_the_cell": {"In": 6, "O": 59, "Sn": 9, "W": 5, "Zn": 17}, "structure": {"method": "A learned potential's quench, last relaxed in r²SCAN+rVV10 by our DFT code.", "cubic_cell_side_angstrom": 10.689, "positions_angstrom": {"In": [[8.31, 5.53, 0.13], [3.07, 9.81, 9.59], [6.14, 8.21, 10.49], [2.1, 1.79, 6.96], [4.87, 8.5, 2.68], [9.17, 2.59, 4.81]], "O": [[2.25, 6.24, 1.25], [6.88, 1.17, 8.95], [8.45, 7.98, 4.95], [5.2, 5.37, 6.66], [0.98, 0.21, 7.79], [1.14, 2.69, 8.9], [5.07, 9.99, 10.09], [4.67, 4.49, 2.63], [3.3, 10.15, 2.46], [2.23, 3.33, 1.06], [5.42, 7.97, 6.28], [9.61, 4.72, 4.93], [5.44, 2.62, 5.76], [5.73, 6.66, 3.62], [0.01, 6.95, 4.28], [6.65, 9.06, 1.61], [1.01, 4.24, 3.25], [9.42, 1.53, 8.39], [8.02, 6.18, 2.34], [1.38, 10.33, 4.84], [3.76, 2.07, 8.24], [0.89, 0.89, 2.34], [10.28, 1.92, 0.24], [6.07, 9.76, 4.0], [6.71, 6.3, 9.77], [7.09, 8.67, 8.52], [9.35, 2.89, 2.69], [2.45, 3.86, 6.72], [8.13, 3.01, 6.69], [0.13, 8.22, 1.78], [7.82, 5.99, 6.98], [10.11, 10.05, 10.0], [1.94, 0.73, 10.24], [3.67, 4.52, 9.53], [6.39, 10.69, 6.37], [4.42, 7.36, 8.83], [2.9, 2.14, 3.64], [6.9, 4.21, 1.25], [5.58, 1.4, 3.16], [0.43, 5.65, 6.82], [9.49, 7.11, 10.09], [1.98, 8.14, 9.96], [10.13, 8.18, 7.31], [7.67, 1.17, 4.44], [7.52, 0.99, 1.02], [7.06, 4.2, 4.16], [0.49, 2.46, 5.55], [6.25, 3.73, 8.41], [3.87, 10.14, 7.71], [3.92, 0.29, 5.13], [10.25, 5.03, 1.1], [4.65, 7.27, 0.95], [2.05, 8.16, 6.49], [2.68, 5.63, 4.58], [3.56, 8.15, 4.3], [9.22, 10.07, 2.84], [8.51, 3.57, 9.83], [1.35, 5.91, 9.41], [4.52, 2.07, 0.47]], "Sn": [[3.38, 6.39, 10.26], [1.13, 4.41, 5.27], [7.36, 10.64, 2.69], [0.52, 6.85, 0.41], [3.77, 9.12, 6.07], [0.42, 3.03, 1.74], [6.15, 6.8, 7.87], [9.48, 6.61, 6.0], [3.0, 2.62, 10.04]], "W": [[2.27, 0.48, 3.48], [5.72, 1.08, 4.99], [7.67, 2.7, 8.46], [6.45, 5.16, 2.82], [0.09, 0.98, 9.41]], "Zn": [[5.83, 10.29, 8.2], [6.98, 8.92, 5.53], [4.29, 3.93, 7.67], [8.17, 2.72, 1.14], [0.55, 9.55, 6.46], [4.33, 2.61, 2.26], [9.02, 8.56, 8.91], [9.8, 5.37, 3.06], [10.44, 10.07, 1.35], [1.79, 7.42, 4.49], [4.43, 6.29, 5.13], [1.1, 4.45, 8.25], [9.47, 8.21, 3.29], [5.89, 0.9, 0.06], [2.75, 5.02, 2.63], [6.84, 4.43, 6.11], [1.21, 7.32, 8.05]]}}, "density": {"method": "The volume that VASP's r²SCAN+rVV10 gave after the learned potential's quench.", "known_error": "It was 4% from the measured density (root mean square) in 45 oxide glasses and dense films.", "g_per_cm3": 6.43}, "thermal_conductivity": {"method": "Calculated by the harmonic theory of Allen and Feldman, in r²SCAN+rVV10 without spin, by our plane-wave PAW DFT code. That relaxed the cell's atoms again at its volume, to 0.003 eV/Å, and found its force constants by perturbation theory, at 500 eV and Γ. They were interpolated to 4×4×4 wavevectors, with the long-ranged forces of the Born charges. A mode's diffusivity sums its couplings to the others by the heat flux, and we gave that sum's delta function a Gaussian's standard deviation of 1 meV, which is four spacings of the lower half of the modes. The modes have Bose–Einstein statistics, and the structure is frozen at every temperature. Anharmonicity, the long free paths of sound waves, any electrons' heat and a film's interfaces are left out.", "known_error": "It usually reads low, and it failed its check on films. For about 55 bulk oxide glasses at room temperature, it gave a median 0.8 of the measured value, and 0.65 to 1.1 for eight in ten. About a quarter of those were measured as diffusivities, which we multiplied by our own heat capacities. For 19 oxide and nitride films the median was 0.8 too, but that range was 0.5 to 1.6, and it predicted the changes between one laboratory's films no better than assuming none. In–Zn and In–Ga–Zn oxides read 0.45 to 0.75, and no oxide of Hf or Zr could be checked. Other temperatures are nearly unchecked, and the cold values can be much lower still, as Si₃N₄'s was at 100 K.", "at_300_k_w_per_m_k": 0.7, "along_x_y_and_z_at_300_k_w_per_m_k": [0.707, 0.653, 0.739], "by_temperature_w_per_m_k": {"100 K": 0.398, "150 K": 0.521, "200 K": 0.604, "250 K": 0.66, "300 K": 0.7, "400 K": 0.748, "500 K": 0.775, "600 K": 0.791}}, "dielectric_response": {"method": "Perturbation theory in r²SCAN+rVV10 by our DFT code, on a shifted 2×2×2 mesh, with the ions' part from the harmonic modes at Γ. One soft mode can dominate that part in a cell.", "known_error": "These weren't themselves checked against measurements. In 356 oxide cells both constants were a median 2% above those of a method in VASP, whose static constant erred by about 25% against measured oxides. That one was 1.6 to 1.8 times too high for five of nine films with much La or Zr, and only 0.4 to 0.6 of the four highest measured constants, those of Nb₂O₅, SrTa₂O₆, LaLuO₃ and a bismuth borate.", "electronic_dielectric_constant": 4.23, "static_dielectric_constant": 16.4, "mean_born_charges_e": {"In": 3.35, "O": -2.09, "Sn": 4.04, "W": 5.69, "Zn": 2.26}}, "run_times": ["r²SCAN+rVV10 relaxation, perturbation theory with a field and Allen–Feldman sums in our DFT code (96 atoms): 566 s on 16 vCPUs (AMD EPYC)."]}